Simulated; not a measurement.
{"material": "amorphous SiO₂/largely crystalline HfO₂ with an oxide layer of 75% Y and 25% B", "family": "dipole layers between amorphous silica and largely crystalline hafnia", "design": {"dopant": "Y", "codopant": "B", "share": 25}, "added_cations_1e14_per_cm2": {"B": 1.81, "Y": 5.44}, "method": "Learned potentials made this structure. NEP89 quenched the two films, and PET-MAD relaxed them, and then, with every mass set to 25 u, melted the middle of the stack at 5000 K, held it at 3200 K for 4.5 ps, cooled it to 1400 K in 9 ps and then to 100 K, and relaxed it. r²SCAN at 500 eV (PAW, Γ point, dipole correction) then relaxed it for up to 12 steps, towards 0.12 eV/Å. Atoms tagged 0 stayed where the potentials put them, and those tagged 2 moved as one body. The undoped stacks' and crystalline oxides' values were calculated beforehand in the DFT code, with the same PAW files. A threshold shift is the vacuum step of a blank, which is the same stack with a layer of HfO₂, less this stack's.", "check_against_measurements": "This method missed its check: for six elements, differences between mean shifts were 0.32 V off, where 0.25 was allowed and predicting no change gives 0.44. That supports a large change's direction, and not its size. The other quantities are unchecked. No measured shift was compared for B. Measured with Y alone, in other stacks: −0.14 V for 0.1 nm of its oxide, and −0.22 V for 0.7 nm (Zheng et al., IEEE Transactions on Electron Devices, 2022).", "limits": "There is no silicon channel, gate metal or fixed charge, and the layer was put at the interface by hand. The potentials have no explicit long-range electrostatics. PET-MAD's energies favour large dipoles more than r²SCAN's do, so it probably exaggerates differences between layers. The slab's free faces can set its gap. The melt's height is fixed by an assumed volume for each oxide, which the added thickness mostly repeats.", "note": "This is one small glass. Its step scatters from glass to glass by 0.6 to 1.2 V, depending on the layer, so only the mean of many is a prediction. A state's shares are as the DFT code divides it among the atoms, and another division would give other shares.", "zero_of_the_shifts": "The blank only adds HfO₂ to HfO₂, which should shift nothing, yet its vacuum step lies 0.26 ± 0.05 V from that of the stack with no layer, for an unknown cause. So the zero of these shifts is unsure by about that much, and those from the blank were mostly more negative than the measured ones.", "threshold_shift_of_all_cells_V": {"mean": -0.289, "standard_error": 0.069, "cells": 127, "mean_from_the_stack_with_no_layer": -0.021}, "r2SCAN": {"vacuum_step_hafnia_less_silica_eV": -1.003, "slab_gap_eV": 4.163, "highest_filled_state_shares": {"O": 0.95, "Si": 0.02, "Hf": 0.02, "Y": 0.02, "B": 0.0}, "lowest_empty_state_shares": {"O": 0.41, "Si": 0.0, "Hf": 0.57, "Y": 0.02, "B": 0.0}, "threshold_shift_V": 0.119, "largest_force_left_eV_per_angstrom": 0.404, "dopants": {"B": {"effective_coordination_number": 2.95, "oxygen_bond_angstrom": 1.372, "share_of_its_oxygens_on_Si": 0.0, "share_of_its_oxygens_on_Hf": 0.67}, "Y": {"effective_coordination_number": 5.21, "oxygen_bond_angstrom": 2.271, "share_of_its_oxygens_on_Si": 0.46, "share_of_its_oxygens_on_Hf": 0.5}}, "Si_O_Si_bridges": 43, "oxygens_on_one_Si": 10, "O_O_bonds": 0}, "structure_from_the_learned_potentials": {"cell_angstrom": [10.5, 10.5, 29.0], "elements": "O Si O O O O Si O O O Si O O Si O O Si Si Si O O Si O O O Si Si O Si O O O Si O O Si Si O O Si O Si O Si O O O O Si Si O O Si O O Si O O Si O O O O O O O Si O O O Si O O O Hf O O O O O Hf O O Hf O O Hf O O O Hf O O O Hf O O O Hf O Hf O O O O O O O O O O O Hf O O Hf Hf Hf O O Hf O O Hf Hf Hf Hf Hf Hf Hf O O O Hf Hf Hf O O O O O O Hf O O Y Y Y O Y Y O B O O O O O O O O B Y O", "tags": "01001000101100110111010010110011010010011000100000010010000101110110111111221222111211221221211221211122211212222211212222212122211111112111121211111111111111111111", "positions_angstrom": [[7.891, 5.193, 6.369], [9.235, 2.197, 10.64], [6.822, 0.282, 8.099], [1.609, 0.13, 8.05], [2.127, 1.112, 10.178], [0.536, 1.276, 5.928], [8.693, 3.921, 7.033], [8.406, 7.182, 8.071], [2.978, 8.59, 12.743], [0.491, 7.145, 7.963], [8.698, 4.995, 10.04], [7.858, 1.725, 9.901], [2.058, 3.404, 5.419], [9.74, 7.282, 9.009], [9.927, 6.033, 10.022], [6.874, 8.637, 9.896], [4.563, 2.6, 8.308], [2.312, 7.492, 11.756], [3.007, 4.554, 11.622], [4.381, 3.968, 12.154], [5.439, 8.671, 7.802], [10.149, 8.647, 11.617], [3.94, 5.146, 5.281], [1.858, 6.798, 5.69], [3.068, 5.013, 9.998], [4.308, 0.776, 5.979], [7.278, 8.607, 13.189], [0.663, 7.35, 12.031], [6.03, 9.64, 8.953], [7.02, 7.79, 5.896], [4.266, 8.265, 15.156], [3.761, 0.96, 12.065], [7.302, 1.797, 8.365], [9.773, 8.548, 10.01], [4.41, 7.724, 5.535], [0.564, 7.515, 6.367], [6.43, 7.209, 10.605], [9.622, 7.086, 5.739], [4.414, 2.258, 5.23], [3.747, 0.935, 10.467], [0.648, 9.852, 11.815], [1.221, 1.483, 8.852], [6.127, 2.892, 8.406], [3.434, 6.524, 6.017], [6.384, 7.637, 12.167], [3.928, 3.719, 7.353], [5.436, 10.142, 5.622], [4.317, 1.161, 7.571], [8.194, 6.815, 6.49], [3.628, 3.622, 5.764], [8.135, 2.38, 7.081], [2.738, 6.036, 12.366], [0.884, 2.815, 6.348], [3.536, 6.479, 7.626], [10.286, 1.794, 9.469], [1.424, 10.497, 6.428], [8.848, 4.271, 8.594], [2.868, 0.084, 5.691], [5.616, 8.594, 6.186], [9.66, 1.556, 12.041], [0.703, 9.109, 6.109], [7.401, 5.9, 10.389], [1.689, 3.76, 12.217], [4.795, 10.318, 9.854], [10.112, 3.799, 6.26], [4.168, 2.392, 9.843], [3.567, 6.429, 9.317], [1.507, 2.741, 7.865], [5.06, 6.736, 9.88], [8.847, 8.529, 12.567], [2.915, 8.632, 14.405], [2.658, 7.564, 10.159], [3.373, 8.697, 19.946], [2.089, 8.661, 17.686], [10.153, 0.621, 22.24], [8.405, 10.005, 21.953], [10.356, 1.171, 19.995], [6.653, 9.683, 23.765], [8.404, 7.281, 21.761], [8.4, 2.032, 21.754], [8.053, 4.986, 19.151], [3.701, 4.017, 16.766], [5.174, 8.856, 18.037], [4.902, 8.536, 23.342], [9.16, 3.094, 14.949], [9.599, 5.936, 20.052], [1.401, 8.537, 23.346], [1.401, 4.759, 21.956], [3.233, 0.79, 20.066], [4.902, 10.006, 21.95], [8.402, 3.283, 23.34], [3.435, 3.383, 19.647], [8.403, 4.756, 21.953], [9.029, 3.768, 11.003], [3.525, 9.983, 18.385], [3.153, 1.99, 23.709], [3.157, 7.242, 23.718], [4.659, 6.229, 17.972], [6.652, 5.87, 22.244], [1.309, 3.492, 18.216], [8.601, 7.844, 19.682], [1.445, 6.239, 18.198], [4.9, 4.758, 21.954], [6.649, 7.242, 23.713], [6.651, 1.991, 23.707], [10.239, 8.799, 16.38], [6.756, 3.255, 19.327], [4.898, 7.283, 21.758], [7.949, 6.714, 18.102], [4.9, 2.032, 21.753], [10.148, 1.989, 23.712], [1.402, 10.007, 21.953], [3.152, 0.621, 22.238], [1.399, 7.285, 21.763], [4.468, 1.943, 14.807], [5.074, 2.237, 19.619], [8.404, 8.535, 23.344], [0.868, 7.236, 16.494], [3.151, 9.683, 23.766], [1.398, 2.034, 21.756], [4.901, 3.283, 23.339], [10.154, 9.682, 23.769], [10.149, 7.24, 23.722], [1.61, 1.991, 19.51], [10.152, 5.873, 22.247], [3.033, 4.924, 18.376], [1.4, 3.285, 23.342], [6.654, 0.62, 22.238], [3.151, 5.873, 22.246], [5.007, 7.357, 19.619], [6.559, 6.018, 20.177], [3.196, 6.145, 20.131], [6.494, 0.599, 19.991], [10.456, 3.383, 16.526], [1.662, 7.67, 19.636], [3.368, 2.178, 16.324], [6.651, 4.431, 23.767], [10.41, 8.552, 19.667], [9.029, 3.688, 17.998], [7.17, 8.018, 14.683], [4.624, 1.294, 17.869], [10.151, 4.43, 23.769], [0.638, 0.075, 16.185], [3.15, 4.431, 23.769], [0.358, 5.327, 15.776], [5.846, 7.598, 16.317], [8.568, 1.595, 18.882], [5.331, 2.3, 12.973], [6.648, 8.676, 20.166], [0.601, 5.41, 13.464], [1.415, 1.008, 12.813], [8.056, 9.826, 18.751], [8.498, 3.795, 13.909], [2.327, 10.088, 14.879], [9.043, 4.923, 13.438], [7.412, 3.052, 13.425], [1.478, 2.337, 15.578], [2.055, 0.858, 17.718], [1.822, 7.415, 14.776], [9.847, 1.366, 17.071], [10.425, 0.438, 14.394], [6.962, 9.861, 19.553], [8.518, 1.08, 13.821], [6.946, 10.22, 13.186]]}, "structure_after_r2SCAN": {"cell_angstrom": [10.5, 10.5, 29.0], "elements": "O Si O O O O Si O O O Si O O Si O O Si Si Si O O Si O O O Si Si O Si O O O Si O O Si Si O O Si O Si O Si O O O O Si Si O O Si O O Si O O Si O O O O O O O Si O O O Si O O O Hf O O O O O Hf O O Hf O O Hf O O O Hf O O O Hf O O O Hf O Hf O O O O O O O O O O O Hf O O Hf Hf Hf O O Hf O O Hf Hf Hf Hf Hf Hf Hf O O O Hf Hf Hf O O O O O O Hf O O Y Y Y O Y Y O B O O O O O O O O B Y O", "tags": "01001000101100110111010010110011010010011000100000010010000101110110111111221222111211221221211221211122211212222211212222212122211111112111121211111111111111111111", "positions_angstrom": [[7.891, 5.193, 6.369], [9.268, 2.166, 10.597], [6.822, 0.282, 8.099], [1.609, 0.13, 8.05], [2.149, 1.179, 10.137], [0.536, 1.276, 5.928], [8.693, 3.921, 7.033], [8.406, 7.182, 8.071], [3.154, 8.464, 12.475], [0.491, 7.145, 7.963], [8.665, 4.991, 10.024], [7.833, 1.814, 9.912], [2.058, 3.404, 5.419], [9.74, 7.282, 9.009], [9.879, 6.056, 10.074], [6.923, 8.634, 9.848], [4.563, 2.6, 8.308], [2.258, 7.41, 11.671], [3.01, 4.446, 11.494], [4.343, 3.887, 12.121], [5.439, 8.671, 7.802], [10.299, 8.832, 11.461], [3.94, 5.146, 5.281], [1.858, 6.798, 5.69], [3.188, 4.929, 9.892], [4.308, 0.776, 5.979], [7.337, 9.058, 12.771], [0.615, 7.439, 11.988], [6.03, 9.64, 8.953], [7.02, 7.79, 5.896], [4.697, 8.466, 14.67], [3.767, 0.874, 12.004], [7.302, 1.797, 8.365], [9.858, 8.612, 9.887], [4.41, 7.724, 5.535], [0.564, 7.515, 6.367], [6.44, 7.233, 10.587], [9.622, 7.086, 5.739], [4.414, 2.258, 5.23], [3.734, 0.865, 10.42], [0.908, 9.916, 11.613], [1.221, 1.483, 8.852], [6.127, 2.892, 8.406], [3.434, 6.524, 6.017], [6.528, 7.758, 12.133], [3.928, 3.719, 7.353], [5.436, 10.142, 5.622], [4.317, 1.161, 7.571], [8.194, 6.815, 6.49], [3.628, 3.622, 5.764], [8.135, 2.38, 7.081], [2.51, 5.882, 12.214], [0.884, 2.815, 6.348], [3.536, 6.479, 7.626], [10.238, 1.743, 9.371], [1.424, 10.497, 6.428], [8.848, 4.271, 8.594], [2.868, 0.084, 5.691], [5.616, 8.594, 6.186], [9.702, 1.478, 11.943], [0.703, 9.109, 6.109], [7.35, 5.861, 10.378], [1.66, 3.562, 11.839], [4.766, 10.243, 9.818], [10.112, 3.799, 6.26], [4.258, 2.318, 9.859], [3.575, 6.401, 9.287], [1.507, 2.741, 7.865], [5.032, 6.801, 9.925], [8.925, 8.962, 12.284], [3.246, 8.739, 14.099], [2.555, 7.444, 10.062], [3.822, 8.984, 19.349], [2.364, 9.136, 17.244], [10.615, 0.899, 21.574], [8.867, 10.283, 21.287], [10.818, 1.445, 19.367], [7.115, 9.961, 23.099], [8.866, 7.559, 21.095], [8.863, 2.31, 21.088], [8.415, 5.255, 18.36], [4.1, 4.277, 16.066], [5.596, 9.118, 17.446], [5.364, 8.813, 22.676], [9.632, 3.154, 14.216], [9.949, 6.166, 19.284], [1.864, 8.815, 22.68], [1.863, 5.036, 21.29], [3.67, 1.098, 19.442], [5.364, 10.284, 21.285], [8.864, 3.56, 22.674], [3.861, 3.685, 18.961], [8.865, 5.034, 21.288], [9.16, 3.782, 10.99], [3.963, 10.278, 17.806], [3.616, 2.268, 23.043], [3.619, 7.519, 23.052], [5.132, 6.467, 17.352], [7.114, 6.148, 21.579], [1.724, 3.744, 17.498], [9.002, 8.08, 18.998], [1.88, 6.511, 17.542], [5.362, 5.036, 21.288], [7.111, 7.52, 23.047], [7.113, 2.268, 23.042], [10.434, 8.774, 16.109], [7.163, 3.544, 18.672], [5.36, 7.56, 21.092], [8.296, 6.975, 17.319], [5.362, 2.31, 21.088], [10.611, 2.267, 23.046], [1.864, 10.285, 21.287], [3.614, 0.899, 21.573], [1.861, 7.562, 21.097], [4.885, 1.826, 14.446], [5.497, 2.523, 18.974], [8.866, 8.812, 22.678], [0.913, 7.109, 15.912], [3.613, 9.961, 23.1], [1.861, 2.312, 21.09], [5.363, 3.56, 22.674], [10.616, 9.959, 23.103], [10.612, 7.517, 23.056], [2.052, 2.301, 18.872], [10.614, 6.15, 21.582], [3.5, 5.213, 17.675], [1.862, 3.563, 22.676], [7.116, 0.897, 21.572], [3.613, 6.151, 21.58], [5.429, 7.627, 18.991], [7.042, 6.326, 19.507], [3.624, 6.439, 19.458], [6.933, 0.875, 19.332], [10.848, 3.393, 15.891], [2.087, 7.992, 18.975], [3.702, 2.408, 15.755], [7.113, 4.709, 23.101], [10.794, 8.784, 19.162], [9.424, 3.873, 17.323], [7.508, 9.01, 14.378], [5.036, 1.567, 17.275], [10.614, 4.708, 23.104], [0.991, -0.039, 15.913], [3.612, 4.709, 23.103], [0.464, 5.348, 15.056], [6.333, 7.869, 15.809], [8.969, 1.865, 18.361], [5.567, 2.151, 12.56], [7.088, 8.95, 19.526], [0.241, 5.076, 12.806], [1.548, 1.168, 12.718], [8.472, 10.094, 18.08], [8.494, 3.788, 13.63], [2.61, 10.186, 14.534], [8.636, 5.071, 13.279], [7.488, 2.892, 13.391], [1.861, 2.484, 14.838], [2.466, 1.166, 17.136], [2.233, 7.573, 14.663], [10.233, 1.488, 16.557], [10.617, 0.316, 14.188], [7.388, 10.126, 18.891], [8.644, 0.922, 13.775], [6.909, 10.599, 12.466]]}, "run_times": ["melt and quench of 2 cells with the learned potential PET-MAD, 64 runs (164 atoms): 1,966 to 5,581 s each on 4 vCPUs (AMD EPYC, Intel Xeon).", "r²SCAN relaxation, 127 runs (164 atoms): 121 to 955 s each on 16 vCPUs (AMD EPYC, Intel Xeon).", "HSE06 single point, 4 runs (164 atoms): 541 to 671 s each on 16 vCPUs (AMD EPYC)."]}